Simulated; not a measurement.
{"formula": "Rh2AuSi", "space_group": "P4/mmm", "property": "Mössbauer parameters", "of": {"nucleus": "197Au"}, "method": {"name": "r²SCAN", "program": "dft", "known_error": "Those of linear gold(I) were 11 to 38% too small, and those of square-planar gold(III) up to 1.9 mm/s off, most of all where the measured one is near zero."}, "notes": ["Spin–orbit coupling is left out, which can move the gradients at and beside Au. In our tests it moved some heavy elements' by next to nothing, and Bi's in Bi₂Se₃ by over half."], "values": {"sites": {"Au": {"isomer_shift_mm_per_s": null, "quadrupole_splitting_mm_per_s": 0.97, "Vzz_1e21_V_per_m2": 9.12, "asymmetry": 0, "Vzz_axis": "along c"}}}, "structure": {"cell": {"a": 2.858, "c": 6.933}, "sites": [["Rh", "2g", 0, 0, 0.3001], ["Au", "1c", 0.5, 0.5, 0], ["Si", "1d", 0.5, 0.5, 0.5]], "relaxed_in": "r²SCAN", "starting_structure": "a calculated one from the Alexandria database"}, "ground_state": {"method": "r²SCAN", "program": "dft", "energy_above_hull_meV_per_atom": 54, "magnetic_order": "none"}, "notes_on_the_results": {"notes": ["The parameters are for atoms at rest. Velocities are for the γ ray of 77.3 keV. The splitting has the sign of eQVzz, for the ground level's tabulated quadrupole moment Q of +547 mb (Stone, IAEA, INDC(NDS)-0833, 2021).", "At Au the isomer shift comes out as +0.42 mm/s.", "By Löwdin's projections in the DFT code, Au's d orbitals hold 9.71 electrons, and dxy + dx²−y² − (dxz + dyz)/2 − dz² is +0.03, with z along the axis of Vzz. These counts move charge from anions to cations, so they compare only between sites with like neighbours, and to about 0.03 electron. A positive imbalance makes Vzz more positive, but uneven p orbitals, which aren't counted, often outweigh it.", "The isomer shift is against a source in Pt, from the density at the nucleus by a straight line that is fitted to the measured shifts of 12 sites. It misses those by nearly a fifth of their range, so the shift isn't given as a value."]}, "run_times": {"this_property": ["r²SCAN single point with electric field gradients (4 atoms, 17,248 k-points): 69 s on 4 vCPUs (Intel Xeon).", "r²SCAN single point with electric field gradients on a coarser k-mesh as a check (4 atoms, 7,056 k-points): 22 s on 4 vCPUs (Intel Xeon).", "r²SCAN single point (4 atoms, 3,888 k-points): 27 s on 4 vCPUs (Intel Xeon).", "Together these used 7.9 vCPU-minutes."]}}